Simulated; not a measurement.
{"formula": "AgRhF6", "space_group": "P2_1/c", "property": "infrared spectrum", "method": {"name": "PBEsol+U (U = 5 eV on Ag and 3.5 eV on Rh), from the harmonic vibrations at Γ and the Born charges", "program": "dft", "known_error": "In our tests of r²SCAN on 200 measured infrared and Raman lines of 41 crystals, half of the frequencies were within 1.6% and nine in ten within 7%, soft ones worst, but no intensity was compared with a measurement; none of those tests was on a magnet or was in PBEsol+U."}, "notes": ["By symmetry, the optical modes are 9Ag + 9Bg, seen in Raman spectra alone; and 14Au + 13Bu, seen in infrared spectra alone.", "Only a few kinds of bond are examined in naming a mode's motion, so it may also stretch others.", "The lines are at their harmonic, transverse frequencies. Stability away from Γ wasn't calculated. Intensities are areas, averaged over directions and for a mole of the formula as it's written. A relative one has the largest as 100, and is null where symmetry forbids the line. Brackets give the direction of the field that is absorbed. Only the main shares of the kinetic energy are given.", "The remaining notes are on the crystal's structure and ground state.", "r²SCAN can choose the wrong magnetic order, or give one to a crystal that really has none."], "caution": "Some of these results are doubtful; see the notes after them.", "structure": {"cell": {"a": 4.96, "b": 5.581, "c": 9.525, "beta": 122.36}, "sites": [["Ag", "2a", 0, 0, 0], ["Rh", "2d", 0.5, 0, 0.5], ["F", "4e", 0.1107, 0.1604, 0.4298], ["F", "4e", 0.274, 0.6981, 0.4236], ["F", "4e", 0.4373, 0.0515, 0.2895]], "relaxed_in": "r²SCAN", "starting_structure": "a calculated one from the Alexandria database"}, "values": {"infrared_active_lines": 27, "strongest_line_cm-1": 607, "its_intensity_km_per_mol": 481, "total_intensity_km_per_mol": 2037, "highest_polar_longitudinal_frequency_cm-1": 659, "lines": [{"frequency_cm-1": 31, "symmetry": "Bu (⊥ b)", "relative_intensity": 0, "raman_active": false, "kinetic_energy": "Ag 36%, F 32%, Rh 31%", "motion": "shifts RhF₆ groups"}, {"frequency_cm-1": 32, "symmetry": "Au (∥ b)", "relative_intensity": 0, "raman_active": false, "kinetic_energy": "Ag 35%, F 33%, Rh 32%", "motion": "shifts RhF₆ groups"}, {"frequency_cm-1": 76, "symmetry": "Au (∥ b)", "relative_intensity": 0, "raman_active": false, "kinetic_energy": "Ag 80%"}, {"frequency_cm-1": 81, "symmetry": "Ag", "relative_intensity": null, "raman_active": true, "kinetic_energy": "F 100%", "motion": "turns RhF₆ groups"}, {"frequency_cm-1": 95, "symmetry": "Au (∥ b)", "relative_intensity": 0, "raman_active": false, "kinetic_energy": "Rh 42%, F 41%, Ag 17%", "motion": "shifts RhF₆ groups"}, {"frequency_cm-1": 99, "symmetry": "Bu (⊥ b)", "relative_intensity": 11, "raman_active": false, "kinetic_energy": "Ag 67%, F 18%, Rh 15%"}, {"frequency_cm-1": 106, "symmetry": "Bg", "relative_intensity": null, "raman_active": true, "kinetic_energy": "F 100%", "motion": "turns RhF₆ groups"}, {"frequency_cm-1": 111, "symmetry": "Ag", "relative_intensity": null, "raman_active": true, "kinetic_energy": "F 100%", "motion": "turns RhF₆ groups"}, {"frequency_cm-1": 119, "symmetry": "Bg", "relative_intensity": null, "raman_active": true, "kinetic_energy": "F 100%", "motion": "turns RhF₆ groups"}, {"frequency_cm-1": 155, "symmetry": "Au (∥ b)", "relative_intensity": 5, "raman_active": false, "kinetic_energy": "Ag 45%, F 44%"}, {"frequency_cm-1": 160, "symmetry": "Bu (⊥ b)", "relative_intensity": 19, "raman_active": false, "kinetic_energy": "Ag 52%, F 33%, Rh 15%"}, {"frequency_cm-1": 163, "symmetry": "Au (∥ b)", "relative_intensity": 12, "raman_active": false, "kinetic_energy": "Ag 46%, F 42%"}, {"frequency_cm-1": 167, "symmetry": "Bg", "relative_intensity": null, "raman_active": true, "kinetic_energy": "F 100%", "motion": "turns RhF₆ groups"}, {"frequency_cm-1": 168, "symmetry": "Ag", "relative_intensity": null, "raman_active": true, "kinetic_energy": "F 100%", "motion": "turns RhF₆ groups"}, {"frequency_cm-1": 171, "symmetry": "Bu (⊥ b)", "relative_intensity": 0, "raman_active": false, "kinetic_energy": "Ag 45%, F 41%"}, {"frequency_cm-1": 189, "symmetry": "Au (∥ b)", "relative_intensity": 0, "raman_active": false, "kinetic_energy": "F 88%", "motion": "bends RhF₆ groups"}, {"frequency_cm-1": 201, "symmetry": "Bu (⊥ b)", "relative_intensity": 0, "raman_active": false, "kinetic_energy": "F 96%", "motion": "bends RhF₆ groups"}, {"frequency_cm-1": 221, "symmetry": "Au (∥ b)", "relative_intensity": 0, "raman_active": false, "kinetic_energy": "F 82%", "motion": "bends RhF₆ groups"}, {"frequency_cm-1": 227, "symmetry": "Bu (⊥ b)", "relative_intensity": 0, "raman_active": false, "kinetic_energy": "F 83%", "motion": "bends RhF₆ groups"}, {"frequency_cm-1": 233, "symmetry": "Ag", "relative_intensity": null, "raman_active": true, "kinetic_energy": "F 100%", "motion": "bends RhF₆ groups"}, {"frequency_cm-1": 240, "symmetry": "Bg", "relative_intensity": null, "raman_active": true, "kinetic_energy": "F 100%", "motion": "bends RhF₆ groups"}, {"frequency_cm-1": 251, "symmetry": "Bu (⊥ b)", "relative_intensity": 4, "raman_active": false, "kinetic_energy": "F 71%, Rh 26%", "motion": "bends RhF₆ groups"}, {"frequency_cm-1": 255, "symmetry": "Bg", "relative_intensity": null, "raman_active": true, "kinetic_energy": "F 100%", "motion": "bends RhF₆ groups"}, {"frequency_cm-1": 256, "symmetry": "Au (∥ b)", "relative_intensity": 0, "raman_active": false, "kinetic_energy": "F 78%, Rh 20%", "motion": "bends RhF₆ groups"}, {"frequency_cm-1": 257, "symmetry": "Ag", "relative_intensity": null, "raman_active": true, "kinetic_energy": "F 100%", "motion": "bends RhF₆ groups"}, {"frequency_cm-1": 269, "symmetry": "Ag", "relative_intensity": null, "raman_active": true, "kinetic_energy": "F 100%", "motion": "bends RhF₆ groups"}, {"frequency_cm-1": 273, "symmetry": "Bg", "relative_intensity": null, "raman_active": true, "kinetic_energy": "F 100%", "motion": "bends RhF₆ groups"}, {"frequency_cm-1": 279, "symmetry": "Au (∥ b)", "relative_intensity": 7, "raman_active": false, "kinetic_energy": "F 73%, Rh 21%", "motion": "bends RhF₆ groups"}, {"frequency_cm-1": 286, "symmetry": "Bu (⊥ b)", "relative_intensity": 0, "raman_active": false, "kinetic_energy": "F 76%, Rh 18%", "motion": "bends RhF₆ groups"}, {"frequency_cm-1": 357, "symmetry": "Au (∥ b)", "relative_intensity": 2, "raman_active": false, "kinetic_energy": "F 83%", "motion": "bends RhF₆ groups"}, {"frequency_cm-1": 361, "symmetry": "Bu (⊥ b)", "relative_intensity": 0, "raman_active": false, "kinetic_energy": "F 83%", "motion": "bends RhF₆ groups"}, {"frequency_cm-1": 374, "symmetry": "Bu (⊥ b)", "relative_intensity": 6, "raman_active": false, "kinetic_energy": "F 79%", "motion": "bends RhF₆ groups"}, {"frequency_cm-1": 377, "symmetry": "Au (∥ b)", "relative_intensity": 0, "raman_active": false, "kinetic_energy": "F 81%", "motion": "bends RhF₆ groups"}, {"frequency_cm-1": 486, "symmetry": "Bg", "relative_intensity": null, "raman_active": true, "kinetic_energy": "F 100%", "motion": "stretches Rh–F"}, {"frequency_cm-1": 486, "symmetry": "Ag", "relative_intensity": null, "raman_active": true, "kinetic_energy": "F 100%", "motion": "stretches Rh–F"}, {"frequency_cm-1": 515, "symmetry": "Ag", "relative_intensity": null, "raman_active": true, "kinetic_energy": "F 100%", "motion": "stretches Rh–F antisymmetrically"}, {"frequency_cm-1": 522, "symmetry": "Bg", "relative_intensity": null, "raman_active": true, "kinetic_energy": "F 100%", "motion": "stretches Rh–F antisymmetrically"}, {"frequency_cm-1": 534, "symmetry": "Bu (⊥ b)", "relative_intensity": 51, "raman_active": false, "kinetic_energy": "F 70%, Rh 30%", "motion": "stretches Rh–F antisymmetrically"}, {"frequency_cm-1": 536, "symmetry": "Au (∥ b)", "relative_intensity": 64, "raman_active": false, "kinetic_energy": "F 70%, Rh 30%", "motion": "stretches Rh–F antisymmetrically"}, {"frequency_cm-1": 565, "symmetry": "Bu (⊥ b)", "relative_intensity": 82, "raman_active": false, "kinetic_energy": "F 75%, Rh 25%", "motion": "stretches Rh–F antisymmetrically"}, {"frequency_cm-1": 566, "symmetry": "Au (∥ b)", "relative_intensity": 57, "raman_active": false, "kinetic_energy": "F 75%, Rh 25%", "motion": "stretches Rh–F antisymmetrically"}, {"frequency_cm-1": 578, "symmetry": "Ag", "relative_intensity": null, "raman_active": true, "kinetic_energy": "F 100%", "motion": "stretches Rh–F"}, {"frequency_cm-1": 586, "symmetry": "Bg", "relative_intensity": null, "raman_active": true, "kinetic_energy": "F 100%", "motion": "stretches Rh–F"}, {"frequency_cm-1": 607, "symmetry": "Bu (⊥ b)", "relative_intensity": 100, "raman_active": false, "kinetic_energy": "F 70%, Rh 30%", "motion": "stretches Rh–F antisymmetrically"}, {"frequency_cm-1": 632, "symmetry": "Au (∥ b)", "relative_intensity": 0, "raman_active": false, "kinetic_energy": "F 69%, Rh 31%", "motion": "stretches Rh–F antisymmetrically"}]}, "ground_state": {"method": "r²SCAN", "program": "dft", "energy_above_hull_meV_per_atom": 7, "magnetic_order": "ferromagnetic"}, "notes_on_the_results": {"notes": ["Those differ slightly, which adds to the error of any difference between the runs, and can by itself fail a check.", "In r²SCAN the gap is under 0.3 eV, so the crystal was relaxed again in PBEsol+U, with a U of 5 eV on Ag and 3.5 eV on Rh. These results are for that crystal, and the structure that is given is the one from which it began. The new cell is 0.5% larger, and its gap on the k-mesh is 0.50 eV.", "The second strongest line, at 565 cm⁻¹, is 82% as strong as the strongest, so a small error could make them change places.", "The Born charges, as means over directions and each element's atoms, are 2.71 for Ag, 2.85 for Rh and −0.93 for F. A line's dipole needn't follow from the mean Born charges, since their principal values run from 1.87 to 3.21 for Ag, from 1.62 to 3.85 for Rh and from −2.41 to −0.16 for F.", "The remaining notes are on the crystal's structure and ground state.", "The crystal lies 7 meV per atom above another structure of this formula, one from Alexandria in space group P-1.", "Without a U, the gap in r²SCAN of a compound with moments on an open d shell can be several times too narrow.", "The ground state leaves out spin–orbit coupling, which is strong on Rh, and can change or remove the moments, and with them the order and any gap."]}, "run_times": {"this_property": ["PBEsol+U single point, 6 runs (16 atoms, spin-polarised): from 5 s (24 k-points, light settings) to 13 s (40 k-points) on 4 vCPUs (AMD EPYC), summing to 54 s.", "PBEsol+U single point (16 atoms, 192 k-points, spin-polarised): 14 s on 16 vCPUs (Intel Xeon).", "PBEsol+U search for the lowest filling of the orbitals, 2 runs (16 atoms, 12 k-points, spin-polarised, light settings): 4 to 52 s each on 4 vCPUs (AMD EPYC).", "PBEsol+U single point (16 atoms, 40 k-points, spin-polarised): 20 s on 4 vCPUs (AMD EPYC).", "PBEsol+U relaxation, 3 runs (16 atoms, spin-polarised): from 15 s (90 k-points, 8 steps) to 33 s (90 k-points, 7 steps) on 16 vCPUs, summing to 64 s.", "PBEsol+U single point with band energies, 2 runs (16 atoms, 180 k-points, spin-polarised): 18 s (bands at 39 k-points) and 27 s (bands at 191 k-points) on 16 vCPUs (Intel Xeon).", "PBEsol+U DFPT Γ-point phonons, permittivity and Born charges with their ground state (16 atoms, 180 k-points, further k-points of its own for the field's response, spin-polarised): 7.1 min on 16 vCPUs (Intel Xeon).", "Together these used 2.6 vCPU-hours."]}}